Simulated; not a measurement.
{"material": "amorphous Hf₀.₇Nd₀.₃O₁.₃₅N₀.₃₄ on 4H-SiC", "family": "amorphous insulators on GaN and silicon carbide", "design": {"channel": "4H-SiC", "host": "Hf", "guest": "Nd", "share": 0.3, "nitrogen": 0.2}, "what": "one periodic stack of amorphous Hf₀.₇Nd₀.₃O₁.₃₅N₀.₃₄ and 4H-SiC(0001), with two interfaces", "formula": "Hf24Nd10C120H24N14O54Si120", "method": "Quenched from the melt with the learned potential PET-MAD, and partly relaxed in r²SCAN (our DFT code) with the channel's inner planes held. The barriers use this stack's line-up, HSE06 edges for the channel, and dielectric-dependent PBE0 edges for the vibrating glass. The channel is two mirrored halves, whose backs are capped with hydrogen and face each other across a gap.", "check_against_measurements": {"summary": "Barriers for holes were compared with 18 photoemission values from three groups, mostly of simple oxides on GaN. A change of insulator within one group's values was 0.63 eV off, against 1.03 eV for predicting no change, but among the metal oxides alone it was hardly better than predicting no change. Barriers for electrons failed the same check (1.6 eV off, no better than no change), and oxynitrides, the interface's own dipole and the other properties are unchecked.", "properties": {"barrier for holes": {"bar": "missed, with an error in a change of 0.63 eV, where 0.5 was allowed and predicting no change gives 1.03", "least_change_taken_as_resolved": "0.65 eV"}}, "failed": {"barrier for electrons": "an error in a change of 1.63 eV, against a bar of 0.50 and 1.60 for predicting no change"}}, "known_limit": "Against 12 measured cases on GaN and SiC, ten of this method's conduction edges were within about 0.8 eV, as often high as low. MgO's was about 3 eV too low, and that of an oxide of Al and Ti 1.5 eV too high. So a change in the barrier for electrons between insulators was no better than predicting none. Where our DFT code holds a lanthanide's 4f shell in the core, it uses pslibrary's PAW files with an added f projector. That projector was set by agreement with VASP, so a repeat in VASP isn't wholly independent.", "caveats": ["The learned potential treated Nd as La. DFT has Nd with its 4f shell in the core, so the edges leave out any 4f levels.", "By our own rule, a cell is partly crystallised if its cations' strongest Bragg peak is over half a perfect crystal's. Glassy ones have 0.15 to 0.4 of it, and some lie between.", "The hybrid's gaps of these glasses can miss those of real films by about 2 eV either way. Silica's is 9.9 eV against a measured 8.9 (Afanas'ev and Stesmans, 2000), and MgO's barriers on GaN are 2.3 eV for holes and 0.1 for electrons, against a measured 1.2 and 2.8 (Supardan and colleagues, 2019)."], "against_photoemission": "This very pair wasn't compared. In the check's HfO₂ on 4H-SiC, the insulator's conduction edge over the channel's valence edge is 0.23 eV above one group's measured value, and the barrier for holes is 0.57 eV above one group's measured value. Nitrogen moves the valence edge, and this design may miss by another amount.", "quench_ps": 13.8, "partly_crystallised": false, "strongest_bragg_peak_of_the_cations": 0.392, "barriers_ev": {"electrons": -0.027, "holes": 1.525}, "r2scan_gap_at_one_k_point_ev": 1.549, "largest_force_left_ev_angstrom": 1.288, "structure_from_learned_potential": {"lattice_angstrom": [[9.228, 5.328, 0.0], [-9.228, 5.328, 0.0], [0.0, 0.0, 44.428]], "sites_fractional": [["Si", 0.9985, 0.5026, 0.6169], ["Si", 0.1702, 0.8353, 0.6159], ["Si", 0.0032, 0.0019, 0.6143], ["Si", 0.1555, 0.3262, 0.6181], ["Si", 0.3287, 0.6647, 0.6188], ["Si", 0.3328, 0.1734, 0.6181], ["Si", 0.5036, 0.5064, 0.6182], ["Si", 0.6648, 0.8341, 0.6184], ["Si", 0.5026, 0.0069, 0.6179], ["Si", 0.6618, 0.3395, 0.6179], ["Si", 0.8366, 0.6735, 0.6166], ["Si", 0.8314, 0.1741, 0.6141], ["C", 0.1673, 0.6681, 0.6026], ["C", 0.3355, 0.0058, 0.6038], ["C", 0.1666, 0.1687, 0.6021], ["C", 0.33, 0.4977, 0.6054], ["C", 0.4983, 0.8348, 0.6046], ["C", 0.4976, 0.3386, 0.6028], ["C", 0.6678, 0.6711, 0.6031], ["C", 0.8323, 0.0021, 0.6036], ["C", 0.6644, 0.1721, 0.6022], ["C", 0.8317, 0.504, 0.6034], ["C", 0.0029, 0.8355, 0.6018], ["C", 0.999, 0.3368, 0.6015], ["Si", 0.1671, 0.6668, 0.5603], ["Si", 0.3342, 0.0015, 0.5606], ["Si", 0.1673, 0.1676, 0.5599], ["Si", 0.3325, 0.4992, 0.5613], ["Si", 0.4994, 0.8334, 0.5611], ["Si", 0.4995, 0.3344, 0.5605], ["Si", 0.6664, 0.667, 0.5604], ["Si", 0.8326, 0.9999, 0.5602], ["Si", 0.6658, 0.1678, 0.56], ["Si", 0.8327, 0.5005, 0.5606], ["Si", 0.0005, 0.8332, 0.5596], ["Si", 0.0002, 0.3342, 0.5597], ["C", 0.1667, 0.5, 0.5461], ["C", 0.3333, 0.8333, 0.5461], ["C", 0.1667, 1.0, 0.5461], ["C", 0.3333, 0.3333, 0.5461], ["C", 0.5, 0.6667, 0.5461], ["C", 0.5, 0.1667, 0.5461], ["C", 0.6667, 0.5, 0.5461], ["C", 0.8333, 0.8333, 0.5461], ["C", 0.6667, 1.0, 0.5461], ["C", 0.8333, 0.3333, 0.5461], ["C", 0.0, 0.6667, 0.5461], ["C", 0.0, 0.1667, 0.5461], ["Si", 0.1667, 0.5, 0.5035], ["Si", 0.3333, 0.8333, 0.5035], ["Si", 0.1667, 1.0, 0.5035], ["Si", 0.3333, 0.3333, 0.5035], ["Si", 0.5, 0.6667, 0.5035], ["Si", 0.5, 0.1667, 0.5035], ["Si", 0.6667, 0.5, 0.5035], ["Si", 0.8333, 0.8333, 0.5035], ["Si", 0.6667, 1.0, 0.5035], ["Si", 0.8333, 0.3333, 0.5035], ["Si", 0.0, 0.6667, 0.5035], ["Si", 0.0, 0.1667, 0.5035], ["C", 0.1667, 0.6667, 0.4893], ["C", 0.3333, 0.0, 0.4893], ["C", 0.1667, 0.1667, 0.4893], ["C", 0.3333, 0.5, 0.4893], ["C", 0.5, 0.8333, 0.4893], ["C", 0.5, 0.3333, 0.4893], ["C", 0.6667, 0.6667, 0.4893], ["C", 0.8333, 0.0, 0.4893], ["C", 0.6667, 0.1667, 0.4893], ["C", 0.8333, 0.5, 0.4893], ["C", 0.0, 0.8333, 0.4893], ["C", 0.0, 0.3333, 0.4893], ["Si", 0.1667, 0.6667, 0.4468], ["Si", 0.3333, 0.0, 0.4468], ["Si", 0.1667, 0.1667, 0.4468], ["Si", 0.3333, 0.5, 0.4468], ["Si", 0.5, 0.8333, 0.4468], ["Si", 0.5, 0.3333, 0.4468], ["Si", 0.6667, 0.6667, 0.4468], ["Si", 0.8333, 0.0, 0.4468], ["Si", 0.6667, 0.1667, 0.4468], ["Si", 0.8333, 0.5, 0.4468], ["Si", 0.0, 0.8333, 0.4468], ["Si", 0.0, 0.3333, 0.4468], ["C", 1.0, 0.5, 0.4328], ["C", 0.1667, 0.8333, 0.4328], ["C", 0.0, 0.0, 0.4328], ["C", 0.1667, 0.3333, 0.4328], ["C", 0.3333, 0.6667, 0.4328], ["C", 0.3333, 0.1667, 0.4328], ["C", 0.5, 0.5, 0.4328], ["C", 0.6667, 0.8333, 0.4328], ["C", 0.5, 1.0, 0.4328], ["C", 0.6667, 0.3333, 0.4328], ["C", 0.8333, 0.6667, 0.4328], ["C", 0.8333, 0.1667, 0.4328], ["Si", 1.0, 0.5, 0.3901], ["Si", 0.1667, 0.8333, 0.3901], ["Si", 0.0, 0.0, 0.3901], ["Si", 0.1667, 0.3333, 0.3901], ["Si", 0.3333, 0.6667, 0.3901], ["Si", 0.3333, 0.1667, 0.3901], ["Si", 0.5, 0.5, 0.3901], ["Si", 0.6667, 0.8333, 0.3901], ["Si", 0.5, 1.0, 0.3901], ["Si", 0.6667, 0.3333, 0.3901], ["Si", 0.8333, 0.6667, 0.3901], ["Si", 0.8333, 0.1667, 0.3901], ["C", 0.1667, 0.6667, 0.3759], ["C", 0.3333, 0.0, 0.3759], ["C", 0.1667, 0.1667, 0.3759], ["C", 0.3333, 0.5, 0.3759], ["C", 0.5, 0.8333, 0.3759], ["C", 0.5, 0.3333, 0.3759], ["C", 0.6667, 0.6667, 0.3759], ["C", 0.8333, 0.0, 0.3759], ["C", 0.6667, 0.1667, 0.3759], ["C", 0.8333, 0.5, 0.3759], ["C", 0.0, 0.8333, 0.3759], ["C", 0.0, 0.3333, 0.3759], ["H", 0.1667, 0.6667, 0.3519], ["H", 0.3333, 0.0, 0.3519], ["H", 0.1667, 0.1667, 0.3519], ["H", 0.3333, 0.5, 0.3519], ["H", 0.5, 0.8333, 0.3519], ["H", 0.5, 0.3333, 0.3519], ["H", 0.6667, 0.6667, 0.3519], ["H", 0.8333, 0.0, 0.3519], ["H", 0.6667, 0.1667, 0.3519], ["H", 0.8333, 0.5, 0.3519], ["H", 0.0, 0.8333, 0.3519], ["H", 0.0, 0.3333, 0.3519], ["Si", 0.0029, 0.5029, 0.998], ["Si", 0.1645, 0.8355, 0.9948], ["Si", 0.0015, 0.0032, 0.9984], ["Si", 0.169, 0.3345, 0.0058], ["Si", 0.3326, 0.666, 0.9986], ["Si", 0.3368, 0.168, 0.001], ["Si", 0.5024, 0.4997, 0.9981], ["Si", 0.6643, 0.8339, 0.9987], ["Si", 0.4932, 0.9951, 0.0012], ["Si", 0.6687, 0.3318, 0.9991], ["Si", 0.8316, 0.6656, 0.9982], ["Si", 0.8383, 0.1698, 0.0004], ["C", 0.1686, 0.6708, 0.0123], ["C", 0.3286, 0.999, 0.0142], ["C", 0.1681, 0.1664, 0.0147], ["C", 0.3374, 0.5019, 0.0139], ["C", 0.4984, 0.8303, 0.0145], ["C", 0.5028, 0.3355, 0.0138], ["C", 0.6651, 0.667, 0.013], ["C", 0.8338, 0.9999, 0.0131], ["C", 0.6674, 0.165, 0.0138], ["C", 0.834, 0.4995, 0.0135], ["C", 0.9991, 0.8347, 0.0123], ["C", 0.002, 0.336, 0.0151], ["Si", 0.1671, 0.6685, 0.0554], ["Si", 0.3316, 0.9989, 0.0564], ["Si", 0.1666, 0.1659, 0.0573], ["Si", 0.3345, 0.5008, 0.0569], ["Si", 0.4994, 0.8324, 0.0565], ["Si", 0.5012, 0.3342, 0.0564], ["Si", 0.6664, 0.6666, 0.0559], ["Si", 0.833, 0.9992, 0.0561], ["Si", 0.6669, 0.1666, 0.0564], ["Si", 0.8337, 0.5002, 0.0559], ["Si", 0.0001, 0.8334, 0.0554], ["Si", 0.0002, 0.3342, 0.0573], ["C", 0.1667, 0.5, 0.0707], ["C", 0.3333, 0.8333, 0.0707], ["C", 0.1667, 1.0, 0.0707], ["C", 0.3333, 0.3333, 0.0707], ["C", 0.5, 0.6667, 0.0707], ["C", 0.5, 0.1667, 0.0707], ["C", 0.6667, 0.5, 0.0707], ["C", 0.8333, 0.8333, 0.0707], ["C", 0.6667, 1.0, 0.0707], ["C", 0.8333, 0.3333, 0.0707], ["C", 0.0, 0.6667, 0.0707], ["C", 0.0, 0.1667, 0.0707], ["Si", 0.1667, 0.5, 0.1133], ["Si", 0.3333, 0.8333, 0.1133], ["Si", 0.1667, 1.0, 0.1133], ["Si", 0.3333, 0.3333, 0.1133], ["Si", 0.5, 0.6667, 0.1133], ["Si", 0.5, 0.1667, 0.1133], ["Si", 0.6667, 0.5, 0.1133], ["Si", 0.8333, 0.8333, 0.1133], ["Si", 0.6667, 1.0, 0.1133], ["Si", 0.8333, 0.3333, 0.1133], ["Si", 0.0, 0.6667, 0.1133], ["Si", 0.0, 0.1667, 0.1133], ["C", 0.1667, 0.6667, 0.1275], ["C", 0.3333, 0.0, 0.1275], ["C", 0.1667, 0.1667, 0.1275], ["C", 0.3333, 0.5, 0.1275], ["C", 0.5, 0.8333, 0.1275], ["C", 0.5, 0.3333, 0.1275], ["C", 0.6667, 0.6667, 0.1275], ["C", 0.8333, 0.0, 0.1275], ["C", 0.6667, 0.1667, 0.1275], ["C", 0.8333, 0.5, 0.1275], ["C", 0.0, 0.8333, 0.1275], ["C", 0.0, 0.3333, 0.1275], ["Si", 0.1667, 0.6667, 0.17], ["Si", 0.3333, 0.0, 0.17], ["Si", 0.1667, 0.1667, 0.17], ["Si", 0.3333, 0.5, 0.17], ["Si", 0.5, 0.8333, 0.17], ["Si", 0.5, 0.3333, 0.17], ["Si", 0.6667, 0.6667, 0.17], ["Si", 0.8333, 0.0, 0.17], ["Si", 0.6667, 0.1667, 0.17], ["Si", 0.8333, 0.5, 0.17], ["Si", 0.0, 0.8333, 0.17], ["Si", 0.0, 0.3333, 0.17], ["C", 1.0, 0.5, 0.1841], ["C", 0.1667, 0.8333, 0.1841], ["C", 0.0, 0.0, 0.1841], ["C", 0.1667, 0.3333, 0.1841], ["C", 0.3333, 0.6667, 0.1841], ["C", 0.3333, 0.1667, 0.1841], ["C", 0.5, 0.5, 0.1841], ["C", 0.6667, 0.8333, 0.1841], ["C", 0.5, 1.0, 0.1841], ["C", 0.6667, 0.3333, 0.1841], ["C", 0.8333, 0.6667, 0.1841], ["C", 0.8333, 0.1667, 0.1841], ["Si", 1.0, 0.5, 0.2267], ["Si", 0.1667, 0.8333, 0.2267], ["Si", 0.0, 0.0, 0.2267], ["Si", 0.1667, 0.3333, 0.2267], ["Si", 0.3333, 0.6667, 0.2267], ["Si", 0.3333, 0.1667, 0.2267], ["Si", 0.5, 0.5, 0.2267], ["Si", 0.6667, 0.8333, 0.2267], ["Si", 0.5, 1.0, 0.2267], ["Si", 0.6667, 0.3333, 0.2267], ["Si", 0.8333, 0.6667, 0.2267], ["Si", 0.8333, 0.1667, 0.2267], ["C", 0.1667, 0.6667, 0.2409], ["C", 0.3333, 0.0, 0.2409], ["C", 0.1667, 0.1667, 0.2409], ["C", 0.3333, 0.5, 0.2409], ["C", 0.5, 0.8333, 0.2409], ["C", 0.5, 0.3333, 0.2409], ["C", 0.6667, 0.6667, 0.2409], ["C", 0.8333, 0.0, 0.2409], ["C", 0.6667, 0.1667, 0.2409], ["C", 0.8333, 0.5, 0.2409], ["C", 0.0, 0.8333, 0.2409], ["C", 0.0, 0.3333, 0.2409], ["H", 0.1667, 0.6667, 0.265], ["H", 0.3333, 0.0, 0.265], ["H", 0.1667, 0.1667, 0.265], ["H", 0.3333, 0.5, 0.265], ["H", 0.5, 0.8333, 0.265], ["H", 0.5, 0.3333, 0.265], ["H", 0.6667, 0.6667, 0.265], ["H", 0.8333, 0.0, 0.265], ["H", 0.6667, 0.1667, 0.265], ["H", 0.8333, 0.5, 0.265], ["H", 0.0, 0.8333, 0.265], ["H", 0.0, 0.3333, 0.265], ["Nd", 0.4617, 0.8356, 0.6907], ["O", 0.5841, 0.7292, 0.7223], ["Hf", 0.0765, 0.7285, 0.74], ["N", 0.1532, 0.8465, 0.9562], ["O", 0.7014, 0.6405, 0.8393], ["O", 0.6824, 0.7334, 0.9018], ["Hf", 0.5548, 0.5414, 0.8747], ["O", 0.4723, 0.8294, 0.906], ["N", 0.6406, 0.335, 0.6559], ["O", 0.9425, 0.6993, 0.7074], ["Hf", 0.6811, 0.206, 0.6816], ["Nd", 0.2615, 0.4793, 0.8317], ["N", 0.5356, 0.2143, 0.7143], ["N", 0.01, 0.4958, 0.9604], ["Hf", 0.8489, 0.9177, 0.8862], ["Hf", 0.4763, 0.3418, 0.6835], ["O", 0.8423, 0.3598, 0.7086], ["O", 0.6486, 0.3105, 0.8271], ["N", 0.1637, 0.4132, 0.7753], ["Nd", 0.1199, 0.4651, 0.6893], ["N", 0.3262, 0.213, 0.9054], ["Hf", 0.444, 0.8659, 0.8628], ["O", 0.6545, 0.3185, 0.9623], ["Hf", 0.3749, 0.0695, 0.7444], ["O", 0.3394, 0.645, 0.962], ["O", 0.5179, 0.0186, 0.6552], ["Hf", 0.642, 0.1144, 0.8078], ["O", 0.4645, 0.9388, 0.7406], ["O", 0.1121, 0.2739, 0.8589], ["N", 0.3396, 0.4102, 0.7154], ["Hf", 0.5261, 0.2267, 0.8702], ["O", 0.2112, 0.6737, 0.7249], ["O", 0.9917, 0.4607, 0.8227], ["O", 0.7223, 0.0418, 0.7003], ["N", 0.4168, 0.3646, 0.843], ["O", 0.6307, 0.4587, 0.7764], ["N", 0.3501, 0.2454, 0.7628], ["Nd", 0.8434, 0.5775, 0.814], ["O", 0.5384, 0.1608, 0.9105], ["O", 0.0254, 0.0359, 0.9618], ["Hf", 0.5061, 0.5256, 0.7436], ["O", 0.3959, 0.5253, 0.9017], ["O", 0.3213, 0.6569, 0.6559], ["O", 0.8514, 0.7037, 0.6537], ["O", 0.3301, 0.1908, 0.6548], ["O", 0.664, 0.8259, 0.656], ["Hf", 0.9197, 0.095, 0.6784], ["N", 0.2935, 0.7768, 0.8268], ["O", 0.9343, 0.5431, 0.7635], ["N", 0.6334, 0.4282, 0.8942], ["O", 0.011, 0.0781, 0.7658], ["Nd", 0.0684, 0.3493, 0.9362], ["O", 0.0029, 0.5015, 0.6529], ["Hf", 0.7213, 0.3933, 0.7375], ["Nd", 0.8871, 0.2629, 0.8627], ["O", 0.8568, 0.0941, 0.9006], ["O", 0.4992, 0.4943, 0.9602], ["O", 0.4956, 0.7131, 0.8494], ["Hf", 0.9593, 0.3643, 0.7841], ["O", 0.8753, 0.9014, 0.7008], ["O", 0.8272, 0.9391, 0.841], ["Hf", 0.5095, 0.3271, 0.9334], ["O", 0.6015, 0.9153, 0.7931], ["Hf", 0.207, 0.151, 0.8687], ["Nd", 0.6532, 0.062, 0.9341], ["Nd", 0.9526, 0.6203, 0.9278], ["O", 0.0129, 0.0026, 0.6519], ["O", 0.0207, 0.2119, 0.7135], ["O", 0.1852, 0.1036, 0.8195], ["O", 0.1145, 0.2924, 0.6541], ["Hf", 0.7094, 0.6943, 0.686], ["O", 0.3337, 0.0381, 0.8572], ["N", 0.6441, 0.5126, 0.7133], ["O", 0.3377, 0.1765, 0.9639], ["O", 0.8641, 0.1714, 0.8065], ["O", 0.2089, 0.8724, 0.7714], ["O", 0.7368, 0.2537, 0.7689], ["O", 0.1955, 0.9501, 0.7161], ["Hf", 0.1699, 0.0213, 0.9357], ["O", 0.5298, 0.525, 0.6561], ["N", 0.053, 0.9652, 0.8932], ["O", 0.4404, 0.0896, 0.7942], ["Hf", 0.4656, 0.2999, 0.8024], ["O", 0.4826, 0.6137, 0.7872], ["Nd", 0.7691, 0.9735, 0.7462], ["Hf", 0.2371, 0.9276, 0.8178], ["Hf", 0.0518, 0.8722, 0.6811], ["O", 0.9844, 0.4306, 0.8986], ["O", 0.475, 0.9789, 0.9657], ["Hf", 0.4954, 0.6844, 0.9323], ["O", 0.8222, 0.6564, 0.9621], ["O", 0.0179, 0.826, 0.8175], ["O", 0.8596, 0.1825, 0.9641], ["O", 0.1716, 0.8379, 0.6529], ["O", 0.8261, 0.1804, 0.6515], ["O", 0.6513, 0.8334, 0.9616], ["Hf", 0.6419, 0.762, 0.8149], ["Hf", 0.182, 0.2701, 0.7475], ["N", 0.6083, 0.0678, 0.8531], ["Nd", 0.3582, 0.7448, 0.7742], ["Hf", 0.9767, 0.9919, 0.807], ["O", 0.8026, 0.8184, 0.7843]]}, "structure_after_r2scan": {"lattice_angstrom": [[9.228, 5.328, 0.0], [-9.228, 5.328, 0.0], [0.0, 0.0, 44.428]], "sites_fractional": [["Si", 0.9983, 0.5007, 0.617], ["Si", 0.1699, 0.8332, 0.6159], ["Si", 0.0034, 0.9997, 0.6147], ["Si", 0.1568, 0.3247, 0.6181], ["Si", 0.3274, 0.6613, 0.6193], ["Si", 0.3327, 0.1706, 0.6181], ["Si", 0.5033, 0.503, 0.6184], ["Si", 0.6643, 0.8309, 0.6185], ["Si", 0.5016, 0.0025, 0.6181], ["Si", 0.6621, 0.3356, 0.6185], ["Si", 0.8366, 0.6703, 0.6164], ["Si", 0.8321, 0.1714, 0.6146], ["C", 0.1671, 0.6662, 0.6027], ["C", 0.3357, 0.0036, 0.6039], ["C", 0.1665, 0.1665, 0.6023], ["C", 0.3306, 0.496, 0.6055], ["C", 0.4975, 0.8315, 0.6048], ["C", 0.498, 0.3361, 0.6031], ["C", 0.6675, 0.6684, 0.6033], ["C", 0.8324, 0.9997, 0.6038], ["C", 0.6646, 0.1685, 0.6027], ["C", 0.8314, 0.5012, 0.6035], ["C", 0.0026, 0.8337, 0.6018], ["C", 0.999, 0.3347, 0.6018], ["Si", 0.167, 0.6664, 0.5604], ["Si", 0.3343, 0.0011, 0.5607], ["Si", 0.1672, 0.1671, 0.5601], ["Si", 0.3325, 0.4987, 0.5613], ["Si", 0.4991, 0.8327, 0.5611], ["Si", 0.4996, 0.334, 0.5606], ["Si", 0.6664, 0.6665, 0.5605], ["Si", 0.8327, 0.9994, 0.5604], ["Si", 0.6659, 0.1672, 0.5603], ["Si", 0.8326, 0.4999, 0.5607], ["Si", 0.0005, 0.833, 0.5597], ["Si", 0.0001, 0.3339, 0.5599], ["C", 0.1667, 0.5, 0.5461], ["C", 0.3333, 0.8333, 0.5461], ["C", 0.1667, 1.0, 0.5461], ["C", 0.3333, 0.3333, 0.5461], ["C", 0.5, 0.6667, 0.5461], ["C", 0.5, 0.1667, 0.5461], ["C", 0.6667, 0.5, 0.5461], ["C", 0.8333, 0.8333, 0.5461], ["C", 0.6667, 1.0, 0.5461], ["C", 0.8333, 0.3333, 0.5461], ["C", 0.0, 0.6667, 0.5461], ["C", 0.0, 0.1667, 0.5461], ["Si", 0.1667, 0.5, 0.5035], ["Si", 0.3333, 0.8333, 0.5035], ["Si", 0.1667, 1.0, 0.5035], ["Si", 0.3333, 0.3333, 0.5035], ["Si", 0.5, 0.6667, 0.5035], ["Si", 0.5, 0.1667, 0.5035], ["Si", 0.6667, 0.5, 0.5035], ["Si", 0.8333, 0.8333, 0.5035], ["Si", 0.6667, 1.0, 0.5035], ["Si", 0.8333, 0.3333, 0.5035], ["Si", 0.0, 0.6667, 0.5035], ["Si", 0.0, 0.1667, 0.5035], ["C", 0.1667, 0.6667, 0.4893], ["C", 0.3333, 0.0, 0.4893], ["C", 0.1667, 0.1667, 0.4893], ["C", 0.3333, 0.5, 0.4893], ["C", 0.5, 0.8333, 0.4893], ["C", 0.5, 0.3333, 0.4893], ["C", 0.6667, 0.6667, 0.4893], ["C", 0.8333, 0.0, 0.4893], ["C", 0.6667, 0.1667, 0.4893], ["C", 0.8333, 0.5, 0.4893], ["C", 0.0, 0.8333, 0.4893], ["C", 0.0, 0.3333, 0.4893], ["Si", 0.1667, 0.6667, 0.4468], ["Si", 0.3333, 0.0, 0.4468], ["Si", 0.1667, 0.1667, 0.4468], ["Si", 0.3333, 0.5, 0.4468], ["Si", 0.5, 0.8333, 0.4468], ["Si", 0.5, 0.3333, 0.4468], ["Si", 0.6667, 0.6667, 0.4468], ["Si", 0.8333, 0.0, 0.4468], ["Si", 0.6667, 0.1667, 0.4468], ["Si", 0.8333, 0.5, 0.4468], ["Si", 0.0, 0.8333, 0.4468], ["Si", 0.0, 0.3333, 0.4468], ["C", 1.0, 0.5, 0.4328], ["C", 0.1667, 0.8333, 0.4328], ["C", 0.0, 0.0, 0.4328], ["C", 0.1667, 0.3333, 0.4328], ["C", 0.3333, 0.6667, 0.4328], ["C", 0.3333, 0.1667, 0.4328], ["C", 0.5, 0.5, 0.4328], ["C", 0.6667, 0.8333, 0.4328], ["C", 0.5, 1.0, 0.4328], ["C", 0.6667, 0.3333, 0.4328], ["C", 0.8333, 0.6667, 0.4328], ["C", 0.8333, 0.1667, 0.4328], ["Si", 1.0, 0.5, 0.3901], ["Si", 0.1667, 0.8333, 0.3901], ["Si", 0.0, 0.0, 0.3901], ["Si", 0.1667, 0.3333, 0.3901], ["Si", 0.3333, 0.6667, 0.3901], ["Si", 0.3333, 0.1667, 0.3901], ["Si", 0.5, 0.5, 0.3901], ["Si", 0.6667, 0.8333, 0.3901], ["Si", 0.5, 1.0, 0.3901], ["Si", 0.6667, 0.3333, 0.3901], ["Si", 0.8333, 0.6667, 0.3901], ["Si", 0.8333, 0.1667, 0.3901], ["C", 0.1667, 0.6667, 0.3759], ["C", 0.3333, 0.0, 0.3759], ["C", 0.1667, 0.1667, 0.3759], ["C", 0.3333, 0.5, 0.3759], ["C", 0.5, 0.8333, 0.3759], ["C", 0.5, 0.3333, 0.3759], ["C", 0.6667, 0.6667, 0.3759], ["C", 0.8333, 0.0, 0.3759], ["C", 0.6667, 0.1667, 0.3759], ["C", 0.8333, 0.5, 0.3759], ["C", 0.0, 0.8333, 0.3759], ["C", 0.0, 0.3333, 0.3759], ["H", 0.1667, 0.6667, 0.3519], ["H", 0.3333, 0.0, 0.3519], ["H", 0.1667, 0.1667, 0.3519], ["H", 0.3333, 0.5, 0.3519], ["H", 0.5, 0.8333, 0.3519], ["H", 0.5, 0.3333, 0.3519], ["H", 0.6667, 0.6667, 0.3519], ["H", 0.8333, 0.0, 0.3519], ["H", 0.6667, 0.1667, 0.3519], ["H", 0.8333, 0.5, 0.3519], ["H", 0.0, 0.8333, 0.3519], ["H", 0.0, 0.3333, 0.3519], ["Si", 0.0004, 0.5021, 0.9983], ["Si", 0.1627, 0.8342, 0.9949], ["Si", 0.9998, 0.0021, 0.9982], ["Si", 0.1662, 0.3338, 0.0094], ["Si", 0.3315, 0.6673, 0.9988], ["Si", 0.335, 0.1699, 0.0007], ["Si", 0.502, 0.5007, 0.0007], ["Si", 0.6633, 0.8326, 0.9995], ["Si", 0.4937, 0.9997, 0.0002], ["Si", 0.6651, 0.3336, 0.9987], ["Si", 0.8304, 0.6655, 0.9983], ["Si", 0.8323, 0.1665, 0.0002], ["C", 0.1668, 0.6698, 0.0124], ["C", 0.3276, 0.0001, 0.0136], ["C", 0.166, 0.1663, 0.0147], ["C", 0.3342, 0.5016, 0.0143], ["C", 0.4976, 0.8328, 0.0139], ["C", 0.5002, 0.3348, 0.0145], ["C", 0.6656, 0.6679, 0.0139], ["C", 0.8325, 0.9994, 0.0131], ["C", 0.6659, 0.1675, 0.0136], ["C", 0.8324, 0.4995, 0.0133], ["C", 0.9981, 0.8345, 0.0123], ["C", 0.9987, 0.3337, 0.0147], ["Si", 0.1668, 0.6688, 0.0554], ["Si", 0.3317, 0.9991, 0.056], ["Si", 0.1663, 0.1653, 0.0577], ["Si", 0.3342, 0.5011, 0.0577], ["Si", 0.4992, 0.8333, 0.0562], ["Si", 0.501, 0.3335, 0.0567], ["Si", 0.6671, 0.6669, 0.0563], ["Si", 0.8325, 0.9986, 0.056], ["Si", 0.6664, 0.1668, 0.0561], ["Si", 0.8333, 0.5002, 0.0558], ["Si", 0.9995, 0.8331, 0.0553], ["Si", 0.999, 0.3336, 0.0576], ["C", 0.1667, 0.5, 0.0707], ["C", 0.3333, 0.8333, 0.0707], ["C", 0.1667, 1.0, 0.0707], ["C", 0.3333, 0.3333, 0.0707], ["C", 0.5, 0.6667, 0.0707], ["C", 0.5, 0.1667, 0.0707], ["C", 0.6667, 0.5, 0.0707], ["C", 0.8333, 0.8333, 0.0707], ["C", 0.6667, 1.0, 0.0707], ["C", 0.8333, 0.3333, 0.0707], ["C", 0.0, 0.6667, 0.0707], ["C", 0.0, 0.1667, 0.0707], ["Si", 0.1667, 0.5, 0.1133], ["Si", 0.3333, 0.8333, 0.1133], ["Si", 0.1667, 1.0, 0.1133], ["Si", 0.3333, 0.3333, 0.1133], ["Si", 0.5, 0.6667, 0.1133], ["Si", 0.5, 0.1667, 0.1133], ["Si", 0.6667, 0.5, 0.1133], ["Si", 0.8333, 0.8333, 0.1133], ["Si", 0.6667, 1.0, 0.1133], ["Si", 0.8333, 0.3333, 0.1133], ["Si", 0.0, 0.6667, 0.1133], ["Si", 0.0, 0.1667, 0.1133], ["C", 0.1667, 0.6667, 0.1275], ["C", 0.3333, 0.0, 0.1275], ["C", 0.1667, 0.1667, 0.1275], ["C", 0.3333, 0.5, 0.1275], ["C", 0.5, 0.8333, 0.1275], ["C", 0.5, 0.3333, 0.1275], ["C", 0.6667, 0.6667, 0.1275], ["C", 0.8333, 0.0, 0.1275], ["C", 0.6667, 0.1667, 0.1275], ["C", 0.8333, 0.5, 0.1275], ["C", 0.0, 0.8333, 0.1275], ["C", 0.0, 0.3333, 0.1275], ["Si", 0.1667, 0.6667, 0.17], ["Si", 0.3333, 0.0, 0.17], ["Si", 0.1667, 0.1667, 0.17], ["Si", 0.3333, 0.5, 0.17], ["Si", 0.5, 0.8333, 0.17], ["Si", 0.5, 0.3333, 0.17], ["Si", 0.6667, 0.6667, 0.17], ["Si", 0.8333, 0.0, 0.17], ["Si", 0.6667, 0.1667, 0.17], ["Si", 0.8333, 0.5, 0.17], ["Si", 0.0, 0.8333, 0.17], ["Si", 0.0, 0.3333, 0.17], ["C", 1.0, 0.5, 0.1841], ["C", 0.1667, 0.8333, 0.1841], ["C", 0.0, 0.0, 0.1841], ["C", 0.1667, 0.3333, 0.1841], ["C", 0.3333, 0.6667, 0.1841], ["C", 0.3333, 0.1667, 0.1841], ["C", 0.5, 0.5, 0.1841], ["C", 0.6667, 0.8333, 0.1841], ["C", 0.5, 1.0, 0.1841], ["C", 0.6667, 0.3333, 0.1841], ["C", 0.8333, 0.6667, 0.1841], ["C", 0.8333, 0.1667, 0.1841], ["Si", 1.0, 0.5, 0.2267], ["Si", 0.1667, 0.8333, 0.2267], ["Si", 0.0, 0.0, 0.2267], ["Si", 0.1667, 0.3333, 0.2267], ["Si", 0.3333, 0.6667, 0.2267], ["Si", 0.3333, 0.1667, 0.2267], ["Si", 0.5, 0.5, 0.2267], ["Si", 0.6667, 0.8333, 0.2267], ["Si", 0.5, 1.0, 0.2267], ["Si", 0.6667, 0.3333, 0.2267], ["Si", 0.8333, 0.6667, 0.2267], ["Si", 0.8333, 0.1667, 0.2267], ["C", 0.1667, 0.6667, 0.2409], ["C", 0.3333, 0.0, 0.2409], ["C", 0.1667, 0.1667, 0.2409], ["C", 0.3333, 0.5, 0.2409], ["C", 0.5, 0.8333, 0.2409], ["C", 0.5, 0.3333, 0.2409], ["C", 0.6667, 0.6667, 0.2409], ["C", 0.8333, 0.0, 0.2409], ["C", 0.6667, 0.1667, 0.2409], ["C", 0.8333, 0.5, 0.2409], ["C", 0.0, 0.8333, 0.2409], ["C", 0.0, 0.3333, 0.2409], ["H", 0.1667, 0.6667, 0.265], ["H", 0.3333, 0.0, 0.265], ["H", 0.1667, 0.1667, 0.265], ["H", 0.3333, 0.5, 0.265], ["H", 0.5, 0.8333, 0.265], ["H", 0.5, 0.3333, 0.265], ["H", 0.6667, 0.6667, 0.265], ["H", 0.8333, 0.0, 0.265], ["H", 0.6667, 0.1667, 0.265], ["H", 0.8333, 0.5, 0.265], ["H", 0.0, 0.8333, 0.265], ["H", 0.0, 0.3333, 0.265], ["Nd", 0.4714, 0.8264, 0.6897], ["O", 0.5784, 0.7163, 0.7233], ["Hf", 0.0823, 0.7156, 0.7391], ["N", 0.1496, 0.8393, 0.9561], ["O", 0.6988, 0.6283, 0.8383], ["O", 0.6876, 0.7316, 0.9012], ["Hf", 0.5587, 0.5343, 0.874], ["O", 0.4722, 0.8095, 0.9065], ["N", 0.6411, 0.3266, 0.6564], ["O", 0.9496, 0.6863, 0.7065], ["Hf", 0.6765, 0.1943, 0.6816], ["Nd", 0.2615, 0.4816, 0.8284], ["N", 0.5365, 0.2097, 0.7149], ["N", 0.0072, 0.4899, 0.9609], ["Hf", 0.8554, 0.9184, 0.8859], ["Hf", 0.4712, 0.3317, 0.6847], ["O", 0.8462, 0.3474, 0.7078], ["O", 0.6408, 0.2729, 0.83], ["N", 0.1657, 0.4029, 0.7763], ["Nd", 0.1128, 0.4549, 0.6881], ["N", 0.3516, 0.1799, 0.9037], ["Hf", 0.4465, 0.8482, 0.8625], ["O", 0.6431, 0.329, 0.962], ["Hf", 0.3736, 0.0545, 0.7444], ["O", 0.3432, 0.6475, 0.9624], ["O", 0.5161, 0.0085, 0.6556], ["Hf", 0.6491, 0.0909, 0.8066], ["O", 0.4604, 0.9268, 0.7364], ["O", 0.1175, 0.282, 0.8623], ["N", 0.3464, 0.3904, 0.7172], ["Hf", 0.5233, 0.2164, 0.8737], ["O", 0.2131, 0.6543, 0.724], ["O", 0.9858, 0.4582, 0.8229], ["O", 0.7227, 0.0299, 0.701], ["N", 0.4128, 0.3428, 0.8443], ["O", 0.6268, 0.4372, 0.7767], ["N", 0.3389, 0.2197, 0.7663], ["Nd", 0.8329, 0.5628, 0.8111], ["O", 0.6383, 0.1731, 0.8994], ["O", 0.0291, 0.0351, 0.9618], ["Hf", 0.5131, 0.5151, 0.7452], ["O", 0.4127, 0.4878, 0.9088], ["O", 0.3178, 0.6499, 0.6564], ["O", 0.8501, 0.6966, 0.6536], ["O", 0.3303, 0.1861, 0.6549], ["O", 0.6623, 0.8209, 0.6562], ["Hf", 0.9157, 0.0847, 0.679], ["N", 0.3084, 0.7461, 0.8228], ["O", 0.9342, 0.5357, 0.7629], ["N", 0.6344, 0.4221, 0.8961], ["O", 0.0134, 0.0597, 0.7678], ["Nd", 0.0425, 0.3342, 0.9339], ["O", 0.0003, 0.4994, 0.6529], ["Hf", 0.7276, 0.3833, 0.7368], ["Nd", 0.8727, 0.2536, 0.8634], ["O", 0.866, 0.0955, 0.9015], ["O", 0.4993, 0.5005, 0.9634], ["O", 0.4834, 0.6722, 0.8508], ["Hf", 0.9596, 0.3588, 0.7848], ["O", 0.873, 0.8866, 0.701], ["O", 0.8495, 0.925, 0.8404], ["Hf", 0.5027, 0.3468, 0.9342], ["O", 0.6176, 0.905, 0.7856], ["Hf", 0.2112, 0.1616, 0.8679], ["Nd", 0.6506, 0.0314, 0.9332], ["Nd", 0.9481, 0.6116, 0.9289], ["O", 0.0104, 0.9961, 0.6523], ["O", 0.0227, 0.1988, 0.7141], ["O", 0.1868, 0.069, 0.8256], ["O", 0.1192, 0.2929, 0.6544], ["Hf", 0.7054, 0.6792, 0.6852], ["O", 0.3631, 0.9916, 0.8572], ["N", 0.6502, 0.508, 0.7141], ["O", 0.331, 0.1842, 0.9636], ["O", 0.8695, 0.1761, 0.8091], ["O", 0.2184, 0.853, 0.7707], ["O", 0.7432, 0.2456, 0.7685], ["O", 0.192, 0.9399, 0.717], ["Hf", 0.1754, 0.0157, 0.9355], ["O", 0.5299, 0.5186, 0.6565], ["N", 0.0596, 0.9708, 0.8937], ["O", 0.4446, 0.0689, 0.7933], ["Hf", 0.4655, 0.2765, 0.8037], ["O", 0.4852, 0.6062, 0.7884], ["Nd", 0.781, 0.9514, 0.7452], ["Hf", 0.2513, 0.8986, 0.8175], ["Hf", 0.0508, 0.8632, 0.6815], ["O", 0.9736, 0.4289, 0.8989], ["O", 0.4814, 0.9989, 0.9645], ["Hf", 0.4988, 0.6721, 0.9341], ["O", 0.8187, 0.6544, 0.9622], ["O", 0.0291, 0.7917, 0.8158], ["O", 0.846, 0.1729, 0.9637], ["O", 0.1707, 0.8353, 0.6528], ["O", 0.8277, 0.1747, 0.6521], ["O", 0.6512, 0.827, 0.9622], ["Hf", 0.6405, 0.7634, 0.817], ["Hf", 0.1816, 0.2563, 0.7488], ["N", 0.6326, 0.9972, 0.8469], ["Nd", 0.3718, 0.7337, 0.7691], ["Hf", 0.9849, 0.9526, 0.8067], ["O", 0.8006, 0.789, 0.7858]]}, "definitions": "The barrier for holes is the channel's valence edge less the insulator's, and that for electrons is the insulator's conduction edge less the channel's. By our own rule, the glass's valence edge passes over one filled level for every 20 anions, which in oxides usually puts it 0.2 to 0.7 eV under the highest, and with nitrogen can put it further. Its conduction edge passes over up to as many empty levels that are spread over fewer than ten atoms.", "run_times": ["r²SCAN and HSE06 on the channel's crystal in our DFT code (8 atoms): 8 s on 16 vCPUs (Intel Xeon).", "melt, quench and vibrations of the glass with PET-MAD, 6 runs (99 atoms): 1,152 to 2,224 s each on 4 vCPUs (AMD EPYC, Intel Xeon).", "r²SCAN relaxation of the glass in our DFT code, 6 runs (99 atoms): 257 to 959 s each on 16 vCPUs (Intel Xeon).", "levels of the glass in our DFT code, once with HSE06 and twice with dielectric-dependent PBE0, 6 runs (99 atoms): 677 to 1,333 s each on 16 vCPUs (Intel Xeon).", "melt and quench of the insulator on the channel with PET-MAD, 10 runs (270 atoms): 769 to 2,527 s each on 16 vCPUs (AMD EPYC, Intel Xeon).", "r²SCAN relaxation of the stack in our DFT code, 10 runs (366 atoms): 341 to 886 s each on 16 vCPUs (Intel Xeon)."]}